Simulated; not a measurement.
{"capacitor": "A film of wurtzite AlN (0001), 8 cation planes thick, at the polar bulk's lattice, between CoSi₂(110) electrodes", "model": "It's a periodic stack at 0 K, which starts as one domain with abrupt, coherent interfaces, though the search may move their outermost anions. One slab of the electrode joins the film's top to the next image's bottom, which shorts the capacitor. The cell's area is 83.3 Å², each plane has 10 of the film's cations, and the electrodes are strained onto it. Unless a change is named, the film starts stoichiometric, in whole bilayers. Polarisation is counted from the flat, layered form's, so it points to the metal-polar face.", "method": "Plane-wave PAW DFT in VASP 6.6.1 at 520 eV, with 2 irreducible k-points, Gaussian smearing of 0.15 eV and no spin. For each face the learned potential PET-MAD proposed structures, from a basin-hopping search of the registry and the outermost atoms' places, at one orientation of the electrode. The whole stack's atoms and its third cell vector were then relaxed in r²SCAN+rVV10, with PET-MAD proposing the steps. Every other method is a single point on that structure. A barrier is the distance from the Fermi level to the film's band edge, extrapolated to its outermost cations along the straight line of the electrostatic potential at its middle's atoms, whose slope is the field. In a polar (001) fluorite that line is fitted with a tail from each face, which falls to 31% a plane, so its field is the one that the middle would have without the faces' distortions. r²SCAN+rVV10's edges are those of a crystal that repeats the film's middle, on a Γ-centred mesh and without spin–orbit coupling. Each other method's edges are those, moved by its difference from r²SCAN+rVV10 in the bulk. r²SCAN+rVV10, PBEsol, LDA and RPBE, whose gaps are too small, are each self-consistent in the whole stack. The values with HSE06's edges keep r²SCAN+rVV10's potential and Fermi level in the stack. The polarisation is the Berry phase of the crystal that repeats the middle, and the displacement field adds the electrons' response to the film's field, by PBEsol's optical permittivity. A layer's offset is null where it lacks a fifth or more of the bulk's anions. A contact is a pair within 1.2 times the sum of its covalent radii, and isn't a bond where anions lie between two metals.", "known_errors": "These ideal interfaces miss our marks against measured ones, which are rough, oxidised and full of defects. Our 52 barriers with HSE06's edges are a mean of 0.6 eV (28%) off, counting three that we couldn't calculate as wholly wrong, and their changes between electrodes 0.47 eV (94%), with 71% of signs right. In GaN the Fermi level always came out too near the valence band, by up to 1.2 eV. In our own tests, HSE06 in the whole stack differed from its edges alone by a mean of 0.15 eV, and by up to 0.7 (25%). An electrode twice as thick moved two stacks' barriers by up to 0.07 eV (3%), and Quantum ESPRESSO matched VASP's PBEsol barriers to a mean of 0.01 eV (under 1%). The barriers' changes on switching also miss our mark. Eight are a mean of 0.7 eV (130%) from measured ones, which is worse than guessing no change. SrRuO₃'s screening length on BaTiO₃ is 2.1 and 3.4 times two measured ones. An electrode twice as thick moved two stacks' changes by 0.05 eV (14 and 10%). Faces of nearly the same energy can have very different barriers, and the search can miss a lower one. Between HfO₂, Hf₀.₅Zr₀.₅O₂ and ZrO₂ on one electrode, beyond the usual shift between those films, 30% of the barriers differed by over 0.25 eV (14% of their mean), and the worst by 2.5 eV, which can reverse the change on switching. So such a difference may come from the face that was found, and not from the film or electrode.", "numerical_checks": "The relaxation took 5 DFT points, and left a largest force of 0.017 eV/Å. A single point with spin ended with no moment over 0.05 µB. A finer k-mesh moves PBEsol's barriers by up to 0.006 eV (0.1% of its gap), and the voltage across the film from 1.020 to 1.018 V (by 0%).", "the_film's_bulk": {"lattice": "stress-free", "atoms_in_its_cell": 4, "that_cell's_r²SCAN+rVV10_edges_A": [3.101, 3.101, 4.968], "angles_deg": [90.0, 90.0, 120.0], "gaps_eV": {"r²SCAN+rVV10": 4.93, "PBEsol": 4.22, "LDA": 4.32, "RPBE": 4.34, "TASK": 6.01, "HSE06": 5.67}, "the_polar_phase's_r²SCAN+rVV10_polarisation_across_the_film_uC_per_cm2": 135.2, "its_PBEsol_optical_permittivity": 4.7}, "the_electrodes": {"crystal": "fluorite-type CoSi₂", "face": "CoSi₂(110)", "r²SCAN+rVV10_bulk_a_b_c_A": [5.307, 5.307, 5.307], "principal_strains_to_fit_the_film_percent": [3.3, 1.2], "atomic_planes": 5, "atoms_in_its_first_plane": {"Si": 8, "Co": 4}}, "on_switching": {"about": "The downward state is the upward one inverted. Each polarity has its own lowest interfaces, so these include any change in their bonding or registry, which a real electrode may not follow. The effective screening length is ε₀ times the barrier's change over the displacement field's, and is negative where that bonding outweighs the imperfect screening.", "either_electrode": {"electron_barrier_with_the_polarisation_pointing_away_less_towards_it_eV": {"r²SCAN+rVV10": -1.16, "PBEsol": -1.02, "LDA": -1.0, "RPBE": -1.06, "the_methods_agree_in_sign": "yes", "PBEsol_on_a_finer_k-mesh": -1.02}, "r²SCAN+rVV10_effective_screening_length_A": -0.036}}, "polarised_upwards": {"outcome": "It stays polar, with 102% of the bulk's polarisation across its middle.", "between_the_outermost_cation_planes_A": 17.47, "barriers_at_the_bottom_and_top_eV": {"HSE06's edges on r²SCAN+rVV10's line-up": {"for_electrons": [1.82, 2.97], "for_holes": [3.88, 2.73]}, "r²SCAN+rVV10": {"for_electrons": [1.72, 2.88], "for_holes": [3.23, 2.08]}, "PBEsol": {"for_electrons": [1.36, 2.38], "for_holes": [2.89, 1.87]}, "LDA": {"for_electrons": [1.46, 2.46], "for_holes": [2.89, 1.89]}, "RPBE": {"for_electrons": [1.42, 2.49], "for_holes": [2.94, 1.88]}, "PBEsol_on_a_finer_k-mesh": {"for_electrons": [1.36, 2.38], "for_holes": [2.89, 1.87]}}, "upward_field_in_the_film_MV_per_cm": {"r²SCAN+rVV10": 6.6, "PBEsol": 5.8, "LDA": 5.7, "RPBE": 6.1}, "r²SCAN+rVV10_in_the_middle": {"upward_polarisation_of_its_structure_at_no_field_uC_per_cm2": 138.3, "upward_displacement_field_uC_per_cm2": 141.0, "strain_across_the_film_percent": 0.3}, "r²SCAN+rVV10_cation_planes_from_the_bottom": {"height_A": [0.0, 2.49, 4.98, 7.47, 9.97, 12.46, 14.95, 17.47], "cations'_offset_above_their_layer's_anions_A": [0.59, 0.6, 0.61, 0.6, 0.6, 0.61, 0.6, 0.63], "that_offset_in_the_bulk_A": [0.59, 0.59, 0.59, 0.59, 0.59, 0.59, 0.59, 0.59], "states_at_the_Fermi_level_per_eV_and_cation": [0.0037, 0.00039, 4.1e-05, 9.2e-06, 5e-05, 0.00038, 0.0047, 0.032], "cations'_mean_Bader_charge_e": [2.4, 2.4, 2.4, 2.4, 2.4, 2.4, 2.4, 2.28]}, "r²SCAN+rVV10_interfaces": {"bottom": {"outermost_cations_to_the_electrode's_first_plane_A": 2.39, "that_plane's_buckling_A": 0.13, "outermost_non-metals'_heights_beyond_those_cations_A": {"N": [0.42, 0.43, 0.53, 0.53, 0.59, 0.59, 0.69, 0.7, 0.72, 0.73]}, "contacts_from_the_film_to_the_electrode": [{"pair": "N–Si", "per_nm2": 9.6, "shortest_and_mean_A": [1.84, 1.9]}, {"pair": "N–Co", "per_nm2": 7.2, "shortest_and_mean_A": [2.06, 2.2]}, {"pair": "Al–Co", "per_nm2": 6.0, "shortest_and_mean_A": [2.49, 2.66]}, {"pair": "Al–Si", "per_nm2": 7.2, "shortest_and_mean_A": [2.73, 2.74]}], "Bader_charge_of_the_electrode's_nearer_half_e_per_nm2": 6.0, "outermost_non-metals'_mean_Bader_charges_e": {"N": -2.3}, "search": "Of 192 structures relaxed on PET-MAD, no other was distinct and low enough to try in DFT."}, "top": {"outermost_cations_to_the_electrode's_first_plane_A": 2.39, "that_plane's_buckling_A": 0.2, "outermost_non-metals'_heights_beyond_those_cations_A": {"N": [-0.66, -0.66, -0.66, -0.65, -0.65, -0.62, -0.62, -0.61, -0.59, -0.58]}, "contacts_from_the_film_to_the_electrode": [{"pair": "Al–Si", "per_nm2": 7.2, "shortest_and_mean_A": [2.5, 2.55]}, {"pair": "Al–Co", "per_nm2": 7.2, "shortest_and_mean_A": [2.57, 2.7]}], "Bader_charge_of_the_electrode's_nearer_half_e_per_nm2": -5.86, "outermost_non-metals'_mean_Bader_charges_e": {"N": -2.4}, "search": "Of 192 structures relaxed on PET-MAD, no other was distinct and low enough to try in DFT."}}, "r²SCAN+rVV10_structure": {"formula": "N80Al80Si40Co20", "cell_A": [[0.0, 5.371, 0.0], [-15.503, 0.0, 0.0], [5.802, -2.549, 29.542]], "only_these_atoms_are_printed": "those from 0.7 Å inside the outermost cations' planes to 3.7 Å outside", "atoms_x_y_z_A": "Si -2.55 0.91 -2.46; Si -6.75 0.90 -2.46; Si -14.55 3.65 -2.44; Si -10.25 3.65 -2.43; Si -6.41 3.88 -2.39; Si -2.89 3.89 -2.39; Co -12.41 4.38 -2.37; Co -0.79 4.98 -2.36; Co -4.65 0.10 -2.35; Co -8.51 4.98 -2.35; Si -14.14 0.65 -2.34; Si -10.66 0.65 -2.33; N -1.61 0.87 -0.73; N -7.68 0.87 -0.72; N -15.44 3.59 -0.70; N -9.36 3.59 -0.69; N -6.23 3.53 -0.59; N -3.07 3.53 -0.59; N -13.96 0.97 -0.53; N -10.84 0.97 -0.53; N -4.65 0.84 -0.43; N -12.40 3.66 -0.42; Al -7.81 2.66 -0.08; Al -1.49 2.66 -0.08; Al -4.65 2.63 -0.03; Al -9.30 0.03 -0.02; Al -15.50 0.03 -0.02; Al -12.40 0.06 0.03; Al -3.12 5.33 0.04; Al -13.91 2.74 0.05; Al -6.18 5.33 0.05; Al -10.89 2.74 0.06; N -13.94 2.73 16.81; N -7.76 2.67 16.81; N -1.54 2.68 16.81; N -10.86 2.73 16.82; N -4.65 2.65 16.82; N -12.40 0.06 16.85; N -9.33 0.01 16.85; N -15.48 0.02 16.86; N -6.22 5.32 16.88; N -3.08 5.32 16.89; Al -12.40 3.64 17.41; Al -9.29 3.58 17.43; Al -0.01 3.59 17.44; Al -4.65 0.86 17.45; Al -7.75 0.90 17.46; Al -1.55 0.91 17.46; Al -13.96 0.97 17.50; Al -10.85 0.96 17.50; Al -6.20 3.51 17.51; Al -3.10 3.51 17.52; Co -10.48 2.34 19.74; Co -14.34 2.36 19.74; Co -6.58 2.45 19.82; Co -2.73 2.46 19.85; Si -4.66 3.72 19.87; Si -12.42 1.10 19.87; Si -8.54 3.69 19.89; Si -0.77 3.70 19.89; Si -8.50 1.12 19.90; Si -0.83 1.14 19.91; Si -4.66 1.13 19.94; Si -12.40 3.68 19.94"}}, "run_times": ["r²SCAN+rVV10 relaxation of the film's bulk crystal in VASP (4 atoms): 126 s on 32 vCPUs (AMD EPYC).", "r²SCAN+rVV10, PBEsol, LDA, RPBE, TASK band edges of the film's bulk crystal in VASP (4 atoms): 22 s on 32 vCPUs (AMD EPYC).", "HSE06 band edges of the film's bulk crystal in VASP (4 atoms): 49 s on 32 vCPUs (AMD EPYC).", "r²SCAN+rVV10 Berry phases and PBEsol optical permittivity of the film's bulk crystal in VASP (4 atoms): 206 s on 32 vCPUs (Intel Xeon).", "r²SCAN+rVV10 relaxation of an electrode's bulk crystal in VASP (12 atoms): 708 s on 16 vCPUs (AMD EPYC).", "search for an interface's structure with the learned potential PET-MAD, 2 runs (140 atoms): 674 to 1,148 s each on 32 vCPUs (AMD EPYC).", "first relaxation of a capacitor with the learned potential PET-MAD (220 atoms): 17 s on 8 vCPUs (AMD EPYC).", "r²SCAN+rVV10 relaxation of a capacitor in VASP, with steps from PET-MAD (220 atoms): 2,479 s on 32 vCPUs (AMD EPYC).", "r²SCAN+rVV10 single point of a capacitor in VASP, with Bader charges by critic2 (220 atoms): 867 s on 32 vCPUs (Intel Xeon).", "PBEsol, LDA, RPBE single points of a capacitor in VASP (220 atoms): 705 s on 32 vCPUs (Intel Xeon).", "PBEsol single point of a capacitor in VASP (220 atoms): 986 s on 32 vCPUs (AMD EPYC).", "r²SCAN+rVV10 single point of a capacitor with spin in VASP (220 atoms): 2,117 s on 32 vCPUs (AMD EPYC).", "single points of a capacitor in VASP, with no result: 1,972 s on 32 vCPUs (AMD EPYC).", "r²SCAN+rVV10 band edges and Berry phase of a crystal that repeats the film's middle in VASP (4 atoms): 43 s on 32 vCPUs (AMD EPYC)."]}